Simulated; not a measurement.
{"formula": "SrMgAsF", "space_group": "P4/nmm", "property": "large polarons", "method": {"name": "r²SCAN, by Fröhlich's model and Feynman's solution of it, from the band masses, the Born charges and the vibrations at Γ", "program": "dft", "known_error": "In our tests on six simple semiconductors and halides, the electrons' coupling lay within 20% of the value that follows from measurements in five (listed by Devreese, arXiv:cond-mat/0004497) and was half of it in CuCl (whose measured phonon we took from memory), and holes, edges of d or f bands and compounds of Pb, Bi or Po weren't tested."}, "notes": ["Spin–orbit coupling is left out. Where an edge is made of the levels of As, other than s levels, it can change that carrier's mass severalfold, and the other values change with the mass.", "Masses are in electron masses, at the polar phonons' energy from each band edge, and α is the Fröhlich coupling. The model leaves out short-range forces, which can trap a carrier whatever its α.", "The remaining notes are on the crystal's structure and ground state.", "The gap in r²SCAN is typically 20 to 30% too narrow, by our tests."], "structure": {"origin_choice": 2, "cell": {"a": 4.261, "c": 9.153}, "sites": [["Sr", "2c", 0.25, 0.25, 0.3567], ["Mg", "2a", 0.75, 0.25, 0], ["As", "2c", 0.25, 0.25, 0.8263], ["F", "2b", 0.75, 0.25, 0.5]], "relaxed_in": "r²SCAN", "starting_structure": "a calculated one, made by putting other elements into a structure from the Materials Project or the Crystallography Open Database and relaxing it with the learned potential PET-OMat"}, "values": {"electron_frohlich_coupling": 1.65, "electron_polaron_binding_meV": 48, "electron_polaron_mass_m_e": 0.53, "hole_frohlich_coupling": null, "hole_polaron_binding_meV": null, "hole_polaron_mass_m_e": null, "mean_longitudinal_polar_phonon_meV": 28}, "ground_state": {"method": "r²SCAN", "program": "dft", "energy_above_hull_meV_per_atom": 19, "magnetic_order": "none"}, "notes_on_the_results": {"notes": ["ε∞ is 5.51 and ε₀ is 14.1, and 1/ε∞ − 1/ε₀, as a mean over directions, is 0.112. The longitudinal polar modes that screen most lie between 10 and 42 meV. One mean stands for them only roughly.", "Electrons, at Γ: the conductivity mass is 0.38, and α uses ⟨√m⟩² = 0.41. Summed over the polar modes, α is 1.65, and with a mean phonon of 29 meV the length √(ħ/2mω) is 18.1 Å. The polaron is bound by 48.2 meV, and its mass is 0.53.", "Holes, at Γ: their bands are flat in some direction, so they have no mass, and the model doesn't apply."]}, "run_times": {"this_property": ["r²SCAN DFPT Γ-point phonons, permittivity and Born charges with their ground state (8 atoms, 100 k-points, 324-point k-mesh for the density and further k-points of its own for the field's response): 34 s on 16 vCPUs (AMD EPYC).", "r²SCAN single point with band energies (8 atoms, 64 k-points, bands at 49 k-points): 11 s on 4 vCPUs (AMD EPYC).", "Together these used 9.8 vCPU-minutes."]}}